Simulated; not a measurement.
{"series": "A free film of polar orthorhombic (Pca2₁) ZrO2 with (011) faces, in a 1×2 cell, at its crystal's own lattice, with 1 × (O²⁻ added on the polarisation's positive face and O²⁻ taken off on its negative one) in the cell", "what_changes": "the thickness", "about": "These values are gathered from the members' own records, and the series may have further members that aren't given here. A pair of members is compared in the methods that have both. The methods disagree on it if two put it in opposite orders, each by more than any stated margin, and it's otherwise too close to tell if one is within that margin. Signs are counted likewise. A percentage is null where the mean size is within the margin. Agreement between methods doesn't show that they're right.", "quantities": [{"quantity": "the mean surface energy of its two faces, in J/m²", "methods_and_checks": ["Single points, in VASP unless another code is named, on r²SCAN+rVV10 structures that the learned potential PET-MAD searched, at 0 K with static nuclei. One-shot HSE06 is HSE06's energy and levels on r²SCAN+rVV10's orbitals, without self-consistency. It hasn't been checked against measurements. A search with twice the effort, from another seed, found a lower form, by over 0.02 J/m², in 3 of 34 films with an ending or moved ions that keep their phase. The largest gain was 0.09 J/m², or 8% of their mean surface energy. The records give the forms so found, but a film with no such start may have missed as much."], "members": [{"member": "4 layers", "note": "It has left its phase, as it was cut."}, {"member": "6 layers", "note": "The bare film that its change counts from is only metastable, 0.50 J/m² over one that has left the phase, in r²SCAN+rVV10.", "r²SCAN+rVV10": 1.777, "r²SCAN": 1.545, "PBEsol": 1.448, "LDA": 1.676, "one-shot HSE06": 1.452, "HSE06": 1.449}, {"member": "8 layers", "note": "The bare film that its change counts from is only metastable, 0.37 J/m² over one that has left the phase, in r²SCAN+rVV10.", "r²SCAN+rVV10": 1.783, "r²SCAN": 1.551, "PBEsol": 1.455, "LDA": 1.686, "one-shot HSE06": 1.46}, {"member": "12 layers", "note": "The bare film that its change counts from is only metastable, 0.49 J/m² over one that has left the phase, in r²SCAN+rVV10.", "r²SCAN+rVV10": 1.791, "r²SCAN": 1.559, "PBEsol": 1.462, "LDA": 1.694, "one-shot HSE06": 1.469}], "agreement": {"margin": 0.02, "all methods": {"on_each_member's_sign": {"agree": 3, "disagree": 0}, "on_each_pair's_order": {"agree": 0, "disagree": 0, "too_close_to_tell": 3}}, "r²SCAN against r²SCAN+rVV10": {"on_each_member's_sign": {"agree": 3, "disagree": 0}, "on_each_pair's_order": {"agree": 0, "disagree": 0, "too_close_to_tell": 3}, "mean_difference": -0.232, "mean_absolute_difference_as_percent_of_the_mean_size": 13.0, "mean_absolute_difference_in_changes_between_members_as_percent_of_their_mean_size": null}, "PBEsol against r²SCAN+rVV10": {"on_each_member's_sign": {"agree": 3, "disagree": 0}, "on_each_pair's_order": {"agree": 0, "disagree": 0, "too_close_to_tell": 3}, "mean_difference": -0.329, "mean_absolute_difference_as_percent_of_the_mean_size": 18.4, "mean_absolute_difference_in_changes_between_members_as_percent_of_their_mean_size": null}, "LDA against r²SCAN+rVV10": {"on_each_member's_sign": {"agree": 3, "disagree": 0}, "on_each_pair's_order": {"agree": 0, "disagree": 0, "too_close_to_tell": 3}, "mean_difference": -0.0983, "mean_absolute_difference_as_percent_of_the_mean_size": 5.5, "mean_absolute_difference_in_changes_between_members_as_percent_of_their_mean_size": null}, "one-shot HSE06 against r²SCAN+rVV10": {"on_each_member's_sign": {"agree": 3, "disagree": 0}, "on_each_pair's_order": {"agree": 0, "disagree": 0, "too_close_to_tell": 3}, "mean_difference": -0.323, "mean_absolute_difference_as_percent_of_the_mean_size": 18.1, "mean_absolute_difference_in_changes_between_members_as_percent_of_their_mean_size": null}}}, {"quantity": "the film's energy over the compound's usual crystal, in meV per cation", "methods_and_checks": ["Single points, in VASP unless another code is named, on r²SCAN+rVV10 structures that the learned potential PET-MAD searched, at 0 K with static nuclei. One-shot HSE06 is HSE06's energy and levels on r²SCAN+rVV10's orbitals, without self-consistency. It hasn't been checked against measurements. A search with twice the effort, from another seed, found a lower form, by over 0.02 J/m², in 3 of 34 films with an ending or moved ions that keep their phase. The largest gain was 0.09 J/m², or 8% of their mean surface energy. The records give the forms so found, but a film with no such start may have missed as much."], "members": [{"member": "4 layers", "note": "It has left its phase, as it was cut.", "r²SCAN+rVV10": 1015.1, "r²SCAN": 891.7, "PBEsol": 825.7, "LDA": 943.5, "one-shot HSE06": 831.0, "HSE06": 829.8}, {"member": "6 layers", "note": "The bare film that its change counts from is only metastable, 0.50 J/m² over one that has left the phase, in r²SCAN+rVV10.", "r²SCAN+rVV10": 734.1, "r²SCAN": 658.0, "PBEsol": 622.0, "LDA": 699.8, "one-shot HSE06": 633.7, "HSE06": 632.9}, {"member": "8 layers", "note": "The bare film that its change counts from is only metastable, 0.37 J/m² over one that has left the phase, in r²SCAN+rVV10.", "r²SCAN+rVV10": 561.0, "r²SCAN": 507.9, "PBEsol": 481.7, "LDA": 537.9, "one-shot HSE06": 493.4}, {"member": "12 layers", "note": "The bare film that its change counts from is only metastable, 0.49 J/m² over one that has left the phase, in r²SCAN+rVV10.", "r²SCAN+rVV10": 387.2, "r²SCAN": 356.7, "PBEsol": 339.9, "LDA": 373.5, "one-shot HSE06": 351.4}], "agreement": {"margin": 3.0, "all methods": {"on_each_member's_sign": {"agree": 4, "disagree": 0}, "on_each_pair's_order": {"agree": 6, "disagree": 0}}, "r²SCAN against r²SCAN+rVV10": {"on_each_member's_sign": {"agree": 4, "disagree": 0}, "on_each_pair's_order": {"agree": 6, "disagree": 0}, "mean_difference": -70.8, "mean_absolute_difference_as_percent_of_the_mean_size": 10.5, "mean_absolute_difference_in_changes_between_members_as_percent_of_their_mean_size": 14.7}, "PBEsol against r²SCAN+rVV10": {"on_each_member's_sign": {"agree": 4, "disagree": 0}, "on_each_pair's_order": {"agree": 6, "disagree": 0}, "mean_difference": -107.0, "mean_absolute_difference_as_percent_of_the_mean_size": 15.9, "mean_absolute_difference_in_changes_between_members_as_percent_of_their_mean_size": 22.3}, "LDA against r²SCAN+rVV10": {"on_each_member's_sign": {"agree": 4, "disagree": 0}, "on_each_pair's_order": {"agree": 6, "disagree": 0}, "mean_difference": -35.7, "mean_absolute_difference_as_percent_of_the_mean_size": 5.3, "mean_absolute_difference_in_changes_between_members_as_percent_of_their_mean_size": 9.0}, "one-shot HSE06 against r²SCAN+rVV10": {"on_each_member's_sign": {"agree": 4, "disagree": 0}, "on_each_pair's_order": {"agree": 6, "disagree": 0}, "mean_difference": -97.0, "mean_absolute_difference_as_percent_of_the_mean_size": 14.4, "mean_absolute_difference_in_changes_between_members_as_percent_of_their_mean_size": 23.2}, "HSE06 against r²SCAN+rVV10": {"on_each_member's_sign": {"agree": 2, "disagree": 0}, "on_each_pair's_order": {"agree": 1, "disagree": 0}, "mean_difference": -143.0, "mean_absolute_difference_as_percent_of_the_mean_size": 16.4, "mean_absolute_difference_in_changes_between_members_as_percent_of_their_mean_size": 29.9}}}, {"quantity": "the film's gap, in eV", "methods_and_checks": ["Single points, in VASP unless another code is named, on r²SCAN+rVV10 structures that the learned potential PET-MAD searched, at 0 K with static nuclei. One-shot HSE06 is HSE06's energy and levels on r²SCAN+rVV10's orbitals, without self-consistency. The crystals' ionisation energies in HSE06, one-shot or self-consistent, against 9 from photoemission on oxides and GaN: 7% off on average (our mark is 10%), and 3 are too large in size; the changes between them are 71% off (mark 50%), and 24 of 27 go the right way. This missed our marks. A search with twice the effort, from another seed, found a lower form, by over 0.02 J/m², in 3 of 34 films with an ending or moved ions that keep their phase. The largest gain was 0.09 J/m², or 8% of their mean surface energy. The records give the forms so found, but a film with no such start may have missed as much. One-shot gaps are wider than self-consistent ones by 10% in TiO2, 32% in CeO2, and within 5% of them in our other compounds that had both."], "members": [{"member": "4 layers", "note": "It has left its phase, as it was cut.", "r²SCAN+rVV10": 3.82, "one-shot HSE06": 4.99, "HSE06": 4.86}, {"member": "6 layers", "note": "The bare film that its change counts from is only metastable, 0.50 J/m² over one that has left the phase, in r²SCAN+rVV10.", "r²SCAN+rVV10": 3.88, "one-shot HSE06": 5.03, "HSE06": 4.88}, {"member": "8 layers", "note": "The bare film that its change counts from is only metastable, 0.37 J/m² over one that has left the phase, in r²SCAN+rVV10.", "r²SCAN+rVV10": 3.28, "one-shot HSE06": 4.45}, {"member": "12 layers", "note": "The bare film that its change counts from is only metastable, 0.49 J/m² over one that has left the phase, in r²SCAN+rVV10.", "r²SCAN+rVV10": 3.41, "one-shot HSE06": 4.58}], "agreement": {"margin": 0.05, "all methods": {"on_each_member's_sign": {"agree": 4, "disagree": 0}, "on_each_pair's_order": {"agree": 5, "disagree": 0, "too_close_to_tell": 1}}, "one-shot HSE06 against r²SCAN+rVV10": {"on_each_member's_sign": {"agree": 4, "disagree": 0}, "on_each_pair's_order": {"agree": 5, "disagree": 0, "too_close_to_tell": 1}, "mean_difference": 1.17, "mean_absolute_difference_as_percent_of_the_mean_size": 32.4, "mean_absolute_difference_in_changes_between_members_as_percent_of_their_mean_size": 2.7}, "HSE06 against r²SCAN+rVV10": {"on_each_member's_sign": {"agree": 2, "disagree": 0}, "on_each_pair's_order": {"agree": 0, "disagree": 0, "too_close_to_tell": 1}, "mean_difference": 1.02, "mean_absolute_difference_as_percent_of_the_mean_size": 26.5, "mean_absolute_difference_in_changes_between_members_as_percent_of_their_mean_size": 66.7}}}, {"quantity": "the crystal's ionisation energy through the film's faces, as their mean, in eV", "methods_and_checks": ["Single points, in VASP unless another code is named, on r²SCAN+rVV10 structures that the learned potential PET-MAD searched, at 0 K with static nuclei. One-shot HSE06 is HSE06's energy and levels on r²SCAN+rVV10's orbitals, without self-consistency. The crystals' ionisation energies in HSE06, one-shot or self-consistent, against 9 from photoemission on oxides and GaN: 7% off on average (our mark is 10%), and 3 are too large in size; the changes between them are 71% off (mark 50%), and 24 of 27 go the right way. This missed our marks. A search with twice the effort, from another seed, found a lower form, by over 0.02 J/m², in 3 of 34 films with an ending or moved ions that keep their phase. The largest gain was 0.09 J/m², or 8% of their mean surface energy. The records give the forms so found, but a film with no such start may have missed as much. One-shot gaps are wider than self-consistent ones by 10% in TiO2, 32% in CeO2, and within 5% of them in our other compounds that had both."], "members": [{"member": "4 layers", "note": "It has left its phase, as it was cut."}, {"member": "6 layers", "note": "The bare film that its change counts from is only metastable, 0.50 J/m² over one that has left the phase, in r²SCAN+rVV10.", "r²SCAN+rVV10": 6.23, "one-shot HSE06": 6.98, "HSE06": 6.9}, {"member": "8 layers", "note": "The bare film that its change counts from is only metastable, 0.37 J/m² over one that has left the phase, in r²SCAN+rVV10.", "r²SCAN+rVV10": 6.4, "one-shot HSE06": 7.14}, {"member": "12 layers", "note": "The bare film that its change counts from is only metastable, 0.49 J/m² over one that has left the phase, in r²SCAN+rVV10.", "r²SCAN+rVV10": 6.31, "one-shot HSE06": 7.05}], "agreement": {"margin": 0.05, "all methods": {"on_each_member's_sign": {"agree": 3, "disagree": 0}, "on_each_pair's_order": {"agree": 3, "disagree": 0}}, "one-shot HSE06 against r²SCAN+rVV10": {"on_each_member's_sign": {"agree": 3, "disagree": 0}, "on_each_pair's_order": {"agree": 3, "disagree": 0}, "mean_difference": 0.743, "mean_absolute_difference_as_percent_of_the_mean_size": 11.8, "mean_absolute_difference_in_changes_between_members_as_percent_of_their_mean_size": 5.9}}}, {"quantity": "the mean surface stress, in N/m", "methods_and_checks": ["Single points, in VASP unless another code is named, on r²SCAN+rVV10 structures that the learned potential PET-MAD searched, at 0 K with static nuclei. One-shot HSE06 is HSE06's energy and levels on r²SCAN+rVV10's orbitals, without self-consistency. It hasn't been checked against measurements. A search with twice the effort, from another seed, found a lower form, by over 0.02 J/m², in 3 of 34 films with an ending or moved ions that keep their phase. The largest gain was 0.09 J/m², or 8% of their mean surface energy. The records give the forms so found, but a film with no such start may have missed as much."], "members": [{"member": "4 layers", "note": "It has left its phase, as it was cut."}, {"member": "6 layers", "note": "The bare film that its change counts from is only metastable, 0.50 J/m² over one that has left the phase, in r²SCAN+rVV10.", "r²SCAN+rVV10": 2.12}, {"member": "8 layers", "note": "The bare film that its change counts from is only metastable, 0.37 J/m² over one that has left the phase, in r²SCAN+rVV10.", "r²SCAN+rVV10": 2.29}, {"member": "12 layers", "note": "The bare film that its change counts from is only metastable, 0.49 J/m² over one that has left the phase, in r²SCAN+rVV10.", "r²SCAN+rVV10": 2.37}]}, {"quantity": "the vacuum's level beside the polarisation's negative face, over that beside its positive one, in eV", "methods_and_checks": ["Single points, in VASP unless another code is named, on r²SCAN+rVV10 structures that the learned potential PET-MAD searched, at 0 K with static nuclei. One-shot HSE06 is HSE06's energy and levels on r²SCAN+rVV10's orbitals, without self-consistency. It hasn't been checked against measurements. A search with twice the effort, from another seed, found a lower form, by over 0.02 J/m², in 3 of 34 films with an ending or moved ions that keep their phase. The largest gain was 0.09 J/m², or 8% of their mean surface energy. The records give the forms so found, but a film with no such start may have missed as much."], "members": [{"member": "4 layers", "note": "It has left its phase, as it was cut.", "r²SCAN+rVV10": -0.71, "r²SCAN": -0.71, "PBEsol": -0.66, "LDA": -0.66}, {"member": "6 layers", "note": "The bare film that its change counts from is only metastable, 0.50 J/m² over one that has left the phase, in r²SCAN+rVV10.", "r²SCAN+rVV10": -0.3, "r²SCAN": -0.3, "PBEsol": -0.28, "LDA": -0.28}, {"member": "8 layers", "note": "The bare film that its change counts from is only metastable, 0.37 J/m² over one that has left the phase, in r²SCAN+rVV10.", "r²SCAN+rVV10": 0.23, "r²SCAN": 0.23, "PBEsol": 0.21, "LDA": 0.22}, {"member": "12 layers", "note": "The bare film that its change counts from is only metastable, 0.49 J/m² over one that has left the phase, in r²SCAN+rVV10.", "r²SCAN+rVV10": 0.09, "r²SCAN": 0.09, "PBEsol": 0.1, "LDA": 0.11}], "agreement": {"margin": 0.05, "all methods": {"on_each_member's_sign": {"agree": 4, "disagree": 0}, "on_each_pair's_order": {"agree": 6, "disagree": 0}}, "r²SCAN against r²SCAN+rVV10": {"on_each_member's_sign": {"agree": 4, "disagree": 0}, "on_each_pair's_order": {"agree": 6, "disagree": 0}, "mean_difference": 0.0, "mean_absolute_difference_as_percent_of_the_mean_size": 0.0, "mean_absolute_difference_in_changes_between_members_as_percent_of_their_mean_size": 0.0}, "PBEsol against r²SCAN+rVV10": {"on_each_member's_sign": {"agree": 4, "disagree": 0}, "on_each_pair's_order": {"agree": 6, "disagree": 0}, "mean_difference": 0.015, "mean_absolute_difference_as_percent_of_the_mean_size": 7.5, "mean_absolute_difference_in_changes_between_members_as_percent_of_their_mean_size": 6.9}, "LDA against r²SCAN+rVV10": {"on_each_member's_sign": {"agree": 4, "disagree": 0}, "on_each_pair's_order": {"agree": 6, "disagree": 0}, "mean_difference": 0.02, "mean_absolute_difference_as_percent_of_the_mean_size": 7.5, "mean_absolute_difference_in_changes_between_members_as_percent_of_their_mean_size": 5.6}}}, {"quantity": "the polar shift in the film's middle, as a percentage of the crystal's", "methods_and_checks": ["Single points, in VASP unless another code is named, on r²SCAN+rVV10 structures that the learned potential PET-MAD searched, at 0 K with static nuclei. One-shot HSE06 is HSE06's energy and levels on r²SCAN+rVV10's orbitals, without self-consistency. It hasn't been checked against measurements. A search with twice the effort, from another seed, found a lower form, by over 0.02 J/m², in 3 of 34 films with an ending or moved ions that keep their phase. The largest gain was 0.09 J/m², or 8% of their mean surface energy. The records give the forms so found, but a film with no such start may have missed as much."], "members": [{"member": "4 layers", "note": "It has left its phase, as it was cut."}, {"member": "6 layers", "note": "The bare film that its change counts from is only metastable, 0.50 J/m² over one that has left the phase, in r²SCAN+rVV10.", "r²SCAN+rVV10": 109.0}, {"member": "8 layers", "note": "The bare film that its change counts from is only metastable, 0.37 J/m² over one that has left the phase, in r²SCAN+rVV10.", "r²SCAN+rVV10": 112.0}, {"member": "12 layers", "note": "The bare film that its change counts from is only metastable, 0.49 J/m² over one that has left the phase, in r²SCAN+rVV10.", "r²SCAN+rVV10": 105.0}]}, {"quantity": "the energy of the change from the bare film, in eV for each pair of charges", "methods_and_checks": ["Single points, in VASP unless another code is named, on r²SCAN+rVV10 structures that the learned potential PET-MAD searched, at 0 K with static nuclei. One-shot HSE06 is HSE06's energy and levels on r²SCAN+rVV10's orbitals, without self-consistency. It hasn't been checked against measurements. A search with twice the effort, from another seed, found a lower form, by over 0.02 J/m², in 3 of 34 films with an ending or moved ions that keep their phase. The largest gain was 0.09 J/m², or 8% of their mean surface energy. The records give the forms so found, but a film with no such start may have missed as much."], "members": [{"member": "6 layers", "note": "The bare film that its change counts from is only metastable, 0.50 J/m² over one that has left the phase, in r²SCAN+rVV10.", "r²SCAN+rVV10": -2.186, "r²SCAN": -2.077, "PBEsol": -2.05, "LDA": -2.25, "one-shot HSE06": -1.845, "HSE06": -1.862}, {"member": "8 layers", "note": "The bare film that its change counts from is only metastable, 0.37 J/m² over one that has left the phase, in r²SCAN+rVV10.", "r²SCAN+rVV10": -1.459, "r²SCAN": -1.31, "PBEsol": -1.12, "LDA": -1.091, "one-shot HSE06": -1.01}, {"member": "12 layers", "note": "The bare film that its change counts from is only metastable, 0.49 J/m² over one that has left the phase, in r²SCAN+rVV10.", "r²SCAN+rVV10": -3.42, "r²SCAN": -3.237, "PBEsol": -3.126, "LDA": -3.283, "one-shot HSE06": -2.912}], "agreement": {"margin": 0.03, "all methods": {"on_each_member's_sign": {"agree": 3, "disagree": 0}, "on_each_pair's_order": {"agree": 3, "disagree": 0}}, "r²SCAN against r²SCAN+rVV10": {"on_each_member's_sign": {"agree": 3, "disagree": 0}, "on_each_pair's_order": {"agree": 3, "disagree": 0}, "mean_difference": 0.147, "mean_absolute_difference_as_percent_of_the_mean_size": 6.2, "mean_absolute_difference_in_changes_between_members_as_percent_of_their_mean_size": 3.8}, "PBEsol against r²SCAN+rVV10": {"on_each_member's_sign": {"agree": 3, "disagree": 0}, "on_each_pair's_order": {"agree": 3, "disagree": 0}, "mean_difference": 0.256, "mean_absolute_difference_as_percent_of_the_mean_size": 10.9, "mean_absolute_difference_in_changes_between_members_as_percent_of_their_mean_size": 10.4}, "LDA against r²SCAN+rVV10": {"on_each_member's_sign": {"agree": 3, "disagree": 0}, "on_each_pair's_order": {"agree": 3, "disagree": 0}, "mean_difference": 0.147, "mean_absolute_difference_as_percent_of_the_mean_size": 8.1, "mean_absolute_difference_in_changes_between_members_as_percent_of_their_mean_size": 22.0}, "one-shot HSE06 against r²SCAN+rVV10": {"on_each_member's_sign": {"agree": 3, "disagree": 0}, "on_each_pair's_order": {"agree": 3, "disagree": 0}, "mean_difference": 0.433, "mean_absolute_difference_as_percent_of_the_mean_size": 18.4, "mean_absolute_difference_in_changes_between_members_as_percent_of_their_mean_size": 8.5}}}]}